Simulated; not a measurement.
{"formula": "Sc2FeAl4Si2", "space_group": "I4/mmm", "property": "magnetic ground state among collinear orders", "method": {"name": "r²SCAN", "program": "dft", "known_error": "On metals of V to Ni other than oxides and halides in our tests, it told rightly whether a magnet has a net moment or is an antiferromagnet in 82 of 96, made strong magnets' net moments 14% too large on average, and gave moments to 13 of 22 that have no magnetic order. Its competing phases and elements may have used any of our builds. Put on one zero, their energies agreed within 0.13 meV per atom in nine of ten, but about one magnetic run in fifty ended in another state."}, "notes": ["The moments are spins alone, and a site's is that within a sphere whose radius is about 0.4 of its atom's shortest bond.", "r²SCAN puts the magnetic metals Cr, Fe and Co too low in energy beside many of their compounds, so one that has been made can seem unstable, most of all where that element is among its competing phases.", "Plain r²SCAN's moments in the antiferromagnetic metals that we tested were about right where the measured ones are large, but 1 to 2 μB too high where those are about 2 μB or less. Plain r²SCAN also gives moments, small or large, to many metals that have no magnetic order."], "caution": "Some of these results are doubtful; see the notes after them.", "structure": {"cell": {"a": 3.986, "c": 18.806}, "sites": [["Sc", "4e", 0, 0, 0.1861], ["Fe", "2a", 0, 0, 0], ["Al", "8g", 0, 0.5, 0.0703], ["Si", "4e", 0, 0, 0.3322]], "relaxed_in": "r²SCAN", "starting_structure": "a calculated one, made by putting other elements into a structure from the Materials Project or the Crystallography Open Database and relaxing it with the learned potential PET-OMat"}, "values": {"magnetic_order": "antiferromagnetic", "kind_of_order_is_decided_in_this_method": true, "net_moment_μB_per_formula_unit": 0.0, "site_moments_μB": {"Fe": [1.11, -1.11]}, "list_of_orders": [{"order": "the ground state's order (spins opposed in all of the Fe–Fe pairs at 3.98 Å and half at 9.80 Å)", "energy_meV_per_magnetic_atom": -59}, {"order": "spins opposed in half of the Fe–Fe pairs at 3.98 Å and half at 9.80 Å (0.7 μB on Fe)", "energy_meV_per_magnetic_atom": -3.4}, {"order": "parallel spins (0.7 μB on Fe)", "energy_meV_per_magnetic_atom": 0}, {"order": "spins opposed in none of the Fe–Fe pairs at 3.98 Å and all at 9.80 Å (0.5 μB on Fe)", "energy_meV_per_magnetic_atom": 0.6}]}, "ground_state": {"method": "r²SCAN", "program": "dft", "energy_above_hull_meV_per_atom": 31}, "notes_on_the_results": {"notes": ["By their coarse meshes of k-points, the list's energies can be several meV off.", "Spins are opposed in all of the Fe–Fe pairs at 3.99 Å and in none at 5.64 Å. The spins form alternating (110) layers, 2.8 Å apart.", "This is the lowest state found from ten collinear starts. The list's distances and energies, per Fe, are from rougher runs with fewer k-points, on the structure relaxed from parallel spins. With the two compared states relaxed and with the full k-points, this state lies 57 meV per Fe below parallel spins. The list leaves out the state without moments, which lies at +6.7."]}}